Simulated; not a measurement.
{"material": "amorphous Hf₆₆Ba₂₂Al₁₂ oxide", "family": "amorphous high-κ oxides", "design": {"base": "Hf", "second": "Ba", "second_percent": 22, "third": "Al", "third_percent": 12, "fourth": null, "fourth_percent": 0, "nitrogen": 0}, "nominal_atomic_percent": {"Al": 4.41, "Ba": 8.09, "Hf": 24.26, "O": 63.24}, "method": "One cell of this glass, which learned potentials quenched from the melt and DFT then relaxed. One cell's values scatter about the glass's. Springs kept the hot anions from pairing. So fast a quench leaves more disorder than a real glass has, and the composition may really crystallise or unmix. VASP then calculated the cells in r²SCAN+rVV10 at one k-point, without spin. A cell counts as relaxed if no force is over 0.15 eV/Å. A learned potential proposes how the ions follow a strain or a field, and directions in which it slides are pinned. That can leave one cell's modulus a fifth too high. The moduli are Voigt's averages, an upper bound. Neighbours are counted within 1.32 times the cation's usual distance to its three nearest anions, and their means are over the cations. The mean bond length averages each kind of bond's median. The formation energy is from the elements' crystals and molecules, whose runs had their own cutoff and k-meshes, with no correction. The electrons' responses are plain r²SCAN's. The spectrum is of independent electrons on a finer mesh, with the empty bands raised by HSE06's shift. Tauc's line is fitted where α is 30,000 to 200,000 per cm, and no gap is given where it ends well below the cells' lowest transitions. The index is at 633 nm, from ε∞ in a finite field, with that spectrum's dispersion.", "check_against_measurements": {"summary": "Against measurements on dense films and bulk glasses of oxides and oxynitrides, this method's mean error, and its root-mean-square error in a change, were: density 1% low and 5% (45 cases); Young's modulus 18% low and 21% (29 cases); index 1% high and 3% (34 cases); dielectric constant κ 3% low and 37% (76 cases); Tauc gap 13% low and 23% (31 cases, and 1 with no value). Over amorphous materials of all sorts, they were 1% high and 2% for 50 bond lengths, and 1% high and 13% for 53 coordination numbers. No formation energy or thermal conductivity was compared.", "properties": {"density": {"bar": "met", "least_change_taken_as_resolved": "12%"}, "Young's modulus": {"bar": "missed, with an error in a change of 21% (23% among films), against a bar of 11% and 64% for predicting no change", "least_change_taken_as_resolved": "26%"}, "refractive index": {"bar": "missed, with an error in a change of 4.1% among films, against a bar of 3.5% and 19% for predicting no change", "least_change_taken_as_resolved": "7%"}, "dielectric constant κ": {"bar": "missed, with an error in a change of 37% (45% among films), against a bar of 15% and 90% for predicting no change", "least_change_taken_as_resolved": "57%"}, "Tauc gap": {"bar": "missed, with an error in a change of 23%, against a bar of 9% and 39% for predicting no change", "least_change_taken_as_resolved": "26%"}, "mean bond length": {"bar": "missed, with an error in a change of 2.7% among films, against a bar of 2% and 22% for predicting no change", "least_change_taken_as_resolved": "4%"}, "mean coordination number": {"bar": "missed, with an error in a change of 13% (15% among films), against a bar of 10% and 69% for predicting no change", "least_change_taken_as_resolved": "17%"}}}, "atoms_in_the_cell": {"Al": 4, "Ba": 8, "Hf": 24, "O": 62}, "density_g_per_cm3": 7.465, "mean_coordination": 6.167, "mean_bond_length_angstrom": 2.252, "formation_energy_ev_per_atom": -3.593, "failures": ["It gave no elastic constants. They came out unstable, which this method's noise can cause."], "structure_from_the_learned_potential": {"cubic_cell_side_angstrom": 11.338, "positions_angstrom": {"Al": [[1.746, 7.7, 3.521], [0.71, 3.59, 5.974], [1.034, 2.124, 8.508], [4.452, 10.984, 3.027]], "Ba": [[9.952, 8.618, 2.325], [10.867, 10.894, 6.682], [3.618, 0.102, 10.042], [5.724, 7.435, 11.137], [7.108, 5.459, 3.272], [7.09, 7.344, 7.043], [1.653, 1.723, 2.687], [0.61, 6.882, 6.53]], "Hf": [[8.699, 1.69, 9.257], [7.896, 9.989, 9.88], [5.674, 2.111, 4.354], [8.922, 4.742, 0.362], [6.265, 3.468, 7.769], [10.337, 4.362, 8.937], [11.192, 10.668, 10.146], [3.713, 4.404, 5.405], [2.393, 8.97, 1.105], [9.541, 1.627, 1.154], [3.228, 4.335, 8.687], [6.121, 0.067, 6.985], [6.442, 0.347, 0.974], [8.865, 3.703, 5.877], [3.446, 9.557, 6.11], [3.012, 1.245, 6.433], [9.839, 7.581, 9.337], [5.023, 3.729, 0.278], [6.904, 9.598, 4.328], [1.277, 5.336, 10.808], [8.805, 0.946, 4.144], [2.067, 8.147, 9.509], [10.853, 4.996, 3.035], [3.157, 5.235, 2.218]], "O": [[10.878, 4.41, 10.948], [1.097, 0.43, 8.983], [6.25, 10.087, 11.088], [1.517, 9.934, 10.914], [2.95, 8.64, 7.771], [7.949, 0.881, 2.214], [0.215, 8.899, 8.868], [8.942, 5.676, 9.852], [3.315, 10.657, 1.766], [5.244, 4.027, 4.15], [2.068, 4.552, 6.632], [8.391, 3.492, 8.154], [5.291, 3.969, 9.477], [2.615, 6.218, 9.14], [8.132, 0.495, 11.034], [7.401, 7.759, 4.307], [1.023, 2.001, 6.67], [0.277, 6.745, 3.775], [8.878, 2.839, 10.851], [9.476, 11.15, 8.918], [6.831, 1.475, 8.358], [1.248, 4.982, 1.593], [9.534, 7.682, 7.445], [4.068, 11.307, 4.7], [7.127, 10.111, 8.033], [0.01, 6.187, 9.084], [9.392, 4.938, 4.434], [2.974, 7.387, 2.236], [3.628, 8.647, 10.715], [5.414, 1.714, 0.012], [7.606, 2.719, 4.318], [6.854, 0.349, 5.103], [1.176, 3.841, 9.083], [1.022, 9.064, 2.57], [9.45, 6.11, 1.761], [3.114, 4.301, 10.787], [4.821, 5.622, 1.239], [0.533, 3.691, 4.239], [7.155, 4.647, 6.352], [6.967, 4.407, 0.688], [5.916, 10.008, 2.642], [2.965, 5.671, 4.15], [5.593, 9.402, 5.89], [3.007, 2.252, 8.271], [9.81, 3.506, 1.877], [3.178, 2.524, 4.876], [1.299, 7.296, 11.294], [10.572, 2.294, 8.78], [10.644, 4.354, 6.813], [8.85, 10.252, 4.312], [5.283, 1.163, 2.637], [10.414, 1.095, 2.994], [1.958, 10.921, 6.113], [9.701, 9.242, 10.77], [11.015, 0.682, 0.28], [4.22, 11.182, 7.475], [7.754, 8.015, 9.612], [5.296, 2.141, 6.424], [2.443, 8.311, 4.988], [4.637, 4.762, 7.175], [9.48, 1.737, 5.86], [3.678, 3.334, 1.811]]}}, "structure_relaxed_by_dft": {"cubic_cell_side_angstrom": 11.298, "positions_angstrom": {"Al": [[1.883, 7.48, 3.57], [0.675, 3.585, 5.961], [1.049, 2.098, 8.475], [4.435, 10.978, 3.019]], "Ba": [[10.011, 8.579, 2.374], [10.804, 10.888, 6.606], [3.596, 0.011, 9.994], [5.694, 7.401, 11.116], [7.124, 5.437, 3.265], [7.008, 7.338, 7.028], [1.598, 1.725, 2.583], [0.528, 6.896, 6.493]], "Hf": [[8.677, 1.685, 9.178], [7.861, 9.95, 9.819], [5.489, 2.206, 4.283], [8.9, 4.716, 0.375], [6.245, 3.482, 7.72], [10.339, 4.339, 8.941], [11.159, 10.606, 10.104], [3.629, 4.534, 5.443], [2.418, 8.871, 1.158], [9.508, 1.619, 1.116], [3.213, 4.298, 8.673], [6.088, 0.113, 6.906], [6.411, 0.328, 0.953], [8.811, 3.729, 5.868], [3.424, 9.527, 6.15], [3.002, 1.265, 6.375], [9.794, 7.543, 9.312], [5.02, 3.634, 0.237], [6.889, 9.581, 4.306], [1.347, 5.259, 10.874], [8.687, 1.005, 4.097], [2.014, 8.067, 9.529], [10.856, 4.969, 3.013], [3.337, 5.094, 2.362]], "O": [[10.879, 4.415, 10.967], [1.11, 0.404, 8.953], [6.237, 10.017, 11.039], [1.471, 9.817, 10.928], [2.93, 8.611, 7.805], [7.896, 0.937, 2.17], [0.19, 8.862, 8.838], [8.927, 5.652, 9.841], [3.305, 10.624, 1.762], [4.986, 4.205, 3.941], [2.019, 4.548, 6.66], [8.364, 3.508, 8.094], [5.298, 3.971, 9.431], [2.647, 6.154, 9.228], [8.1, 0.509, 10.963], [7.402, 7.742, 4.302], [1.02, 2.0, 6.632], [0.27, 6.707, 3.769], [8.927, 2.851, 10.746], [9.445, 11.101, 8.866], [6.818, 1.499, 8.27], [1.394, 4.892, 1.681], [9.473, 7.626, 7.413], [4.054, 0.125, 4.676], [7.078, 10.105, 7.973], [0.041, 6.181, 9.056], [9.386, 4.912, 4.407], [3.104, 7.272, 2.221], [3.614, 8.597, 10.677], [5.374, 1.629, 11.228], [7.445, 2.791, 4.302], [6.777, 0.391, 5.009], [1.163, 3.805, 9.083], [1.122, 8.924, 2.652], [9.428, 6.093, 1.765], [3.106, 4.116, 10.734], [4.834, 5.514, 1.182], [0.551, 3.664, 4.229], [7.084, 4.686, 6.293], [6.977, 4.267, 0.722], [5.897, 9.989, 2.621], [2.786, 5.809, 4.229], [5.543, 9.405, 5.836], [2.995, 2.24, 8.23], [9.808, 3.485, 1.865], [3.203, 2.627, 4.863], [1.3, 7.227, 0.039], [10.547, 2.267, 8.689], [10.593, 4.366, 6.798], [8.819, 10.272, 4.332], [5.285, 1.18, 2.591], [10.335, 1.085, 2.966], [1.948, 10.89, 6.08], [9.641, 9.205, 10.739], [11.006, 0.681, 0.273], [4.2, 11.175, 7.435], [7.703, 7.975, 9.55], [5.261, 2.176, 6.372], [2.467, 8.289, 5.009], [4.613, 4.819, 7.166], [9.407, 1.78, 5.808], [3.702, 3.206, 1.769]]}}, "run_times": ["melt and quench on the learned potential PET-MAD-S 1.6 (with VASP's single points, to correct its pressure), 6 runs (98 to 103 atoms): 6,287 to 7,552 s each on 4 vCPUs (AMD EPYC).", "r²SCAN+rVV10 relaxation in VASP, 6 runs (98 to 103 atoms): 412 to 1,715 s each on 16 vCPUs (AMD EPYC, Intel Xeon).", "r²SCAN response to a field in VASP, 4 runs (98 to 103 atoms): 786 to 3,692 s each on 16 vCPUs (AMD EPYC, Intel Xeon).", "r²SCAN+rVV10 force constants in VASP, 4 runs (98 to 103 atoms): 591 to 1,245 s each on 16 vCPUs (Intel Xeon).", "r²SCAN+rVV10 elastic constants in VASP, 5 runs (98 to 103 atoms): 779 to 2,146 s each on 16 vCPUs (AMD EPYC, Intel Xeon).", "HSE06 levels in VASP, 4 runs (98 to 103 atoms): 287 to 477 s each on 16 vCPUs (AMD EPYC, Intel Xeon).", "r²SCAN optical spectrum in VASP, 4 runs (98 to 103 atoms): 766 to 1,130 s each on 16 vCPUs (AMD EPYC).", "r²SCAN+rVV10 elastic constants in VASP, with no result: 1,527 s on 16 vCPUs (Intel Xeon)."]}